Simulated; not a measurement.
{"formula": "ScAlCO", "space_group": "P6_3mc", "property": "refractive index and optical absorption", "method": {"name": "r²SCAN by independent particles, moved to HSE06's gap, without excitons, local fields, phonons or spin–orbit coupling", "program": "dft", "known_error": "In our tests on 54 crystals with direct gaps over 1.2 eV, it missed the refractive index measured below the gap by 3% on average, while Abbe numbers were about a quarter too high, and absorption near the edge was often only half the measured."}, "notes": ["The onsets share the error of HSE06's gap. In our tests on 150 semiconductors to which it gave 1 to 4 eV, HSE06 missed the measured gap by 0.3 eV on average, and was up to about 1 eV too narrow in ionic ones.", "The remaining notes are on the crystal's structure and ground state.", "The gap in r²SCAN is typically 20 to 30% too narrow, by our tests."], "caution": "Some of these results are doubtful; see the notes after them.", "structure": {"cell": {"a": 3.244, "c": 10.176}, "sites": [["Sc", "2b", "1/3", "2/3", 0], ["Al", "2a", 0, 0, 0.2167], ["C", "2b", "1/3", "2/3", 0.6381], ["O", "2a", 0, 0, 0.3932]], "relaxed_in": "r²SCAN", "starting_structure": "a calculated one from the Materials Project"}, "values": {"refractive_index_at_long_wavelengths": 2.54, "electronic_permittivity": 6.46, "refractive_index_at_589_nm": 2.71, "refractive_index_at_589_nm_by_polarisation": {"across c": 2.81, "along c": 2.51}, "birefringence_at_long_wavelengths": 0.215, "birefringence_at_589_nm": 0.297, "abbe_number": null, "onset_of_direct_absorption_at_1_per_μm_eV": 3.48, "onset_above_band_gap_eV": 1.3, "onset_of_direct_absorption_at_10_per_μm_eV": 3.7, "direct_absorption_at_589_nm_per_μm": 0, "efficiency_of_an_ideal_solar_cell_0.5_μm_thick_by_direct_absorption_percent": 0.8}, "ground_state": {"method": "r²SCAN", "program": "dft", "energy_above_hull_meV_per_atom": 0, "magnetic_order": "none"}, "notes_on_the_results": {"notes": ["Every transition is moved up by 0.78 eV, which makes the least direct gap 3.45 eV, as in HSE06. The band gap in HSE06 is 2.17 eV, and without phonons nothing is absorbed between the two.", "The transition across r²SCAN's least direct gap, at M, is weak: its Kane energy 2|p|²/m is 0.37 eV, as a mean over polarisations (0.00 across c and 1.1 along c). The first transition at that point whose mean Kane energy is 1 eV or more lies 0.26 eV higher.", "Some polarisation reaches 1 per μm at 3.45 eV, and at 3.61 eV all of them do, a spread of 0.16 eV. By axis, it is first reached at 3.61 eV across c and 3.45 eV along c.", "Up to 10 eV, the mean ε₂, smoothed, has peaks of 16 at 4.0 eV and 9.2 at 7.0 eV.", "The mean index rises by 0.1550 from 656 to 486 nm, for an Abbe number of 11.1, which doesn't count, since the crystal absorbs at or near those wavelengths.", "Sunlight (AM1.5G) offers 11.1 mA/cm² above the band gap of 2.17 eV, of which a film 500 nm thick on a mirror, with no reflection at its front, absorbs 0.5. With only the radiative loss of a perfect absorber with that gap, a film's efficiency would be 0.8%. That counts only direct absorption. With so indirect a gap a real film also absorbs with a phonon's help, as silicon does, and could be far more efficient."]}, "run_times": {"this_property": ["HSE06 single point with band energies (8 atoms, 147 k-points, bands at 2 k-points): 26 s on 16 vCPUs (Intel Xeon).", "r²SCAN single point with independent-particle optics, 2 runs (8 atoms, 243 k-points): 8 s (1 k-point for the optics, 23 empty bands) and 85 s (32 empty bands) on 4 vCPUs.", "Together these used 13 vCPU-minutes."]}}